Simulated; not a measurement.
{"formula": "MnGa2WO8", "space_group": "Cmmm", "property": "altermagnetism and spin splitting", "method": {"name": "r²SCAN+U (U = 1.7 eV on Mn and 3 eV on W)", "program": "dft", "known_error": "Its classing of a given order agreed with a second analysis for all 137 antiferromagnets in our tests, so it is as sure as the calculated order and structure."}, "notes": ["In the calculated order, spins are opposed in half of the Mn–Mn pairs at 4.58 Å and in all at 5.85 Å. The real crystal's pattern can be another.", "The values leave out spin–orbit coupling.", "The remaining notes are on the crystal's structure and ground state.", "In our tests on oxides, the gap in r²SCAN with a U missed measured ones by 0.5 eV on average, and was about as often too wide as too narrow.", "r²SCAN+U can choose the wrong magnetic order, or give one to a crystal that really has none."], "structure": {"cell": {"a": 6.316, "b": 6.622, "c": 5.853}, "sites": [["Mn", "2a", 0, 0, 0], ["Ga", "4l", 0, 0.5, 0.242], ["W", "2d", 0, 0, 0.5], ["O", "4g", 0.297, 0, 0], ["O", "4h", 0.3037, 0, 0.5], ["O", "8n", 0, 0.1884, 0.2526]], "relaxed_in": "r²SCAN+U (U = 1.7 eV on Mn and 3 eV on W)", "starting_structure": "a calculated one from the Alexandria database"}, "values": {"is_altermagnet": false, "largest_spin_moment_within_a_sphere_μB": 2.59}, "ground_state": {"method": "r²SCAN+U", "program": "dft", "energy_above_hull_meV_per_atom": 41, "magnetic_order": "antiferromagnetic"}, "notes_on_the_results": {"notes": ["It isn't an altermagnet, since a translation takes one spin's atoms to the other's, which makes the two spins' bands the same at every k-point. None of the orders that were searched is one."]}}